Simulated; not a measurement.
{"formula": "Be3Mn4Si3O12Se", "space_group": "P-43n", "property": "magnetic ground state among collinear orders", "method": {"name": "r²SCAN+U (U = 1.7 eV on Mn)", "program": "dft", "known_error": "On oxides and halides with a U in our tests, it told rightly whether a magnet has a net moment or is an antiferromagnet in 158 of 184, missed measured ordered moments by 0.3 μB on average, and gave an order to 10 of 11 that really have none. Its competing phases and elements may have used any of our builds. Put on one zero, their energies agreed within 0.13 meV per atom in nine of ten, but about one magnetic run in fifty ended in another state."}, "notes": ["The moments are spins alone, and a site's is that within a sphere whose radius is about 0.4 of its atom's shortest bond.", "In our tests on oxides, the gap in r²SCAN with a U missed measured ones by 0.5 eV on average, and was about as often too wide as too narrow."], "caution": "Some of these results are doubtful; see the notes after them.", "values": {"magnetic_order": "antiferromagnetic", "kind_of_order_is_decided_in_this_method": true, "net_moment_μB_per_formula_unit": 0.0, "site_moments_μB": {"Mn": [4.12, -4.12], "O": [0.03, -0.03]}, "list_of_orders": [{"order": "the ground state's order (spins opposed in 2/3 of the Mn–Mn pairs at 4.19 Å, 2/3 at 4.51 Å and 2/3 at 6.15 Å)", "energy_meV_per_magnetic_atom": -12.3}, {"order": "spins opposed in 2/3 of the Mn–Mn pairs at 4.19 Å, 2/3 at 4.51 Å and 1/3 at 6.15 Å", "energy_meV_per_magnetic_atom": -12.3}, {"order": "spins opposed in 2/3 of the Mn–Mn pairs at 4.19 Å, half at 4.51 Å and 2/3 at 6.15 Å", "energy_meV_per_magnetic_atom": -12.2}, {"order": "spins opposed in 2/3 of the Mn–Mn pairs at 4.19 Å, half at 4.51 Å and 1/3 at 6.15 Å", "energy_meV_per_magnetic_atom": -12.1}, {"order": "parallel spins", "energy_meV_per_magnetic_atom": 0}]}, "structure": {"cell": {"a": 8.351}, "sites": [["Be", "6c", 0.25, 0.5, 0], ["Mn", "8e", 0.1774, 0.1774, 0.1774], ["Si", "6d", 0.25, 0, 0.5], ["O", "24i", 0.0793, 0.3578, 0.6425], ["Se", "2a", 0, 0, 0]], "relaxed_in": "r²SCAN+U (U = 1.7 eV on Mn)", "starting_structure": "a calculated one from the Materials Project"}, "ground_state": {"method": "r²SCAN+U", "program": "dft", "energy_above_hull_meV_per_atom": 0}, "notes_on_the_results": {"notes": ["By their coarse meshes of k-points, the list's energies can be several meV off.", "Spins are opposed in 2/3 of the Mn–Mn pairs at 4.19 Å and in 2/3 at 4.51 Å. The spins form alternating (100) layers, 1.2 to 3.0 Å apart.", "This is the lowest state found from 22 collinear starts. The list's distances and energies, per Mn, are from rougher runs with fewer k-points, on the structure relaxed from parallel spins. With the full k-points, and relaxed only where that promised a gain, this state lies 12.3 meV per Mn below parallel spins. Relaxing this order promised next to no gain, so its structure is the one to which the parallel start relaxed. The list leaves out further states, from −12.0 up."]}}